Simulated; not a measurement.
{"material": "amorphous Ga₆₇In₁₈Zn₉Al₆ oxide", "nominal_atomic_percent": {"Al": 2.44, "Ga": 27.29, "In": 7.33, "O": 59.27, "Zn": 3.67}, "how_its_cells_were_made": "The learned potential PET-MAD-S 1.6 cooled 6 melts of about 101 atoms (starting temperature 2900 to 3300 K) at 64 to 73 K/ps, with its pressure corrected to DFT's, to 45% of their starting temperature, and then to 300 K in a few ps. VASP, in r²SCAN+rVV10 without spin, then relaxed each glass's atoms and volume at 0 K. Springs kept the hot anions from pairing. So fast a quench leaves more disorder than a real glass has, and the composition may really crystallise or unmix.", "cell": "Number 1 of 6. One cell's values scatter about the glass's.", "atoms_in_the_cell": {"Al": 2, "Ga": 27, "In": 7, "O": 58, "Zn": 4}, "structure": {"method": "A learned potential's quench, last relaxed in r²SCAN+rVV10 by our DFT code.", "cubic_cell_side_angstrom": 10.675, "positions_angstrom": {"Al": [[5.85, 10.59, 0.68], [4.99, 1.07, 9.07]], "Ga": [[6.96, 3.46, 8.55], [3.12, 8.46, 0.21], [0.85, 8.12, 2.39], [0.96, 8.27, 5.59], [6.22, 6.29, 2.53], [3.7, 8.69, 3.61], [3.86, 6.16, 4.85], [10.23, 6.05, 7.26], [8.29, 4.13, 3.33], [8.96, 3.26, 6.3], [4.78, 2.5, 6.28], [8.51, 8.51, 1.21], [3.26, 2.16, 1.11], [8.15, 0.46, 8.71], [2.29, 0.45, 5.5], [7.88, 0.75, 2.48], [8.08, 8.54, 6.84], [3.09, 3.49, 4.16], [1.7, 5.73, 9.57], [6.8, 8.75, 3.83], [0.5, 1.76, 2.78], [8.06, 3.29, 0.65], [10.55, 4.87, 1.36], [4.84, 0.74, 3.52], [9.96, 3.37, 9.2], [4.28, 6.06, 8.05], [5.31, 8.95, 8.91]], "In": [[10.53, 8.47, 9.73], [0.44, 0.85, 10.34], [9.88, 10.52, 4.71], [0.59, 5.14, 4.21], [6.89, 5.82, 5.79], [7.49, 6.37, 9.23], [1.77, 3.27, 7.28]], "O": [[4.36, 4.02, 5.37], [2.74, 4.97, 8.24], [4.37, 10.37, 8.17], [0.42, 3.61, 2.64], [0.82, 2.26, 8.81], [5.63, 1.43, 5.07], [2.73, 7.67, 4.89], [5.32, 9.52, 3.12], [8.5, 6.6, 7.28], [10.32, 4.17, 7.4], [6.52, 2.98, 10.38], [7.27, 3.99, 6.71], [8.95, 1.69, 5.43], [0.4, 6.3, 2.44], [6.51, 0.28, 9.64], [0.55, 6.48, 5.82], [4.93, 7.08, 3.63], [8.38, 4.5, 9.47], [8.47, 2.23, 8.22], [1.62, 3.69, 5.27], [9.69, 10.36, 9.38], [5.3, 5.84, 1.08], [3.61, 2.2, 2.98], [2.63, 8.57, 2.04], [5.39, 2.42, 8.01], [1.79, 9.47, 9.9], [3.33, 3.88, 0.53], [1.69, 9.72, 6.55], [3.81, 7.74, 8.72], [4.26, 1.08, 10.67], [10.36, 8.82, 1.16], [7.79, 10.32, 4.06], [0.41, 8.9, 3.95], [4.9, 6.34, 6.37], [3.07, 1.75, 6.58], [7.87, 2.62, 2.43], [7.55, 7.61, 2.53], [9.75, 0.63, 2.62], [0.55, 6.89, 8.59], [2.88, 5.22, 3.47], [0.39, 4.67, 10.3], [5.93, 1.04, 2.05], [1.59, 1.34, 1.29], [7.13, 7.88, 5.38], [8.7, 4.86, 1.6], [7.57, 10.07, 1.16], [8.71, 7.54, 10.35], [9.58, 2.37, 0.1], [9.28, 4.49, 4.82], [4.91, 9.09, 0.12], [7.58, 10.31, 7.17], [9.82, 8.98, 6.26], [2.47, 6.69, 0.24], [6.79, 5.09, 3.81], [3.41, 10.44, 4.27], [5.71, 5.21, 8.9], [0.91, 1.13, 4.5], [6.75, 8.09, 8.31]], "Zn": [[5.13, 4.27, 10.64], [2.67, 9.42, 8.12], [3.36, 5.57, 1.61], [7.27, 0.78, 5.69]]}}, "density": {"method": "The volume that VASP's r²SCAN+rVV10 gave after the learned potential's quench.", "known_error": "It was 4% from the measured density (root mean square) in 45 oxide glasses and dense films.", "g_per_cm3": 5.36}, "thermal_conductivity": {"method": "Calculated by the harmonic theory of Allen and Feldman, in r²SCAN+rVV10 without spin, by our plane-wave PAW DFT code. That relaxed the cell's atoms again at its volume, to 0.003 eV/Å, and found its force constants by perturbation theory, at 500 eV and Γ. They were interpolated to 4×4×4 wavevectors, with the long-ranged forces of the Born charges. A mode's diffusivity sums its couplings to the others by the heat flux, and we gave that sum's delta function a Gaussian's standard deviation of 1.1 meV, which is four spacings of the lower half of the modes. The modes have Bose–Einstein statistics, and the structure is frozen at every temperature. Anharmonicity, the long free paths of sound waves, any electrons' heat and a film's interfaces are left out.", "known_error": "It usually reads low, and it failed its check on films. For about 55 bulk oxide glasses at room temperature, it gave a median 0.8 of the measured value, and 0.65 to 1.1 for eight in ten. About a quarter of those were measured as diffusivities, which we multiplied by our own heat capacities. For 19 oxide and nitride films the median was 0.8 too, but that range was 0.5 to 1.6, and it predicted the changes between one laboratory's films no better than assuming none. In–Zn and In–Ga–Zn oxides read 0.45 to 0.75, and no oxide of Hf or Zr could be checked. Other temperatures are nearly unchecked, and the cold values can be much lower still, as Si₃N₄'s was at 100 K.", "at_300_k_w_per_m_k": 0.794, "along_x_y_and_z_at_300_k_w_per_m_k": [0.726, 0.824, 0.834], "by_temperature_w_per_m_k": {"100 K": 0.447, "150 K": 0.588, "200 K": 0.682, "250 K": 0.748, "300 K": 0.794, "400 K": 0.852, "500 K": 0.885, "600 K": 0.904}}, "dielectric_response": {"method": "Perturbation theory in r²SCAN+rVV10 by our DFT code, on a shifted 2×2×2 mesh, with the ions' part from the harmonic modes at Γ. One soft mode can dominate that part in a cell.", "known_error": "These weren't themselves checked against measurements. In 356 oxide cells both constants were a median 2% above those of a method in VASP, whose static constant erred by about 25% against measured oxides. That one was 1.6 to 1.8 times too high for five of nine films with much La or Zr, and only 0.4 to 0.6 of the four highest measured constants, those of Nb₂O₅, SrTa₂O₆, LaLuO₃ and a bismuth borate.", "electronic_dielectric_constant": 3.66, "static_dielectric_constant": 10.6, "mean_born_charges_e": {"Al": 2.91, "Ga": 2.91, "In": 3.23, "O": -1.99, "Zn": 2.05}}, "run_times": ["r²SCAN+rVV10 relaxation, perturbation theory with a field and Allen–Feldman sums in our DFT code (98 atoms): 434 s on 16 vCPUs (AMD EPYC)."]}